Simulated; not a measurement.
{"material": "amorphous Al₇₁Si₂₉ oxide", "family": "silicate glasses and oxynitrides", "design": {"base": "Al", "second": "Si", "second_percent": 29, "third": null, "third_percent": 0, "fourth": null, "fourth_percent": 0, "nitrogen": 0}, "nominal_atomic_percent": {"Al": 26.84, "O": 62.19, "Si": 10.96}, "method": "One cell of this glass, which learned potentials quenched from the melt and DFT then relaxed. One cell's values scatter about the glass's. Springs kept the hot anions from pairing. So fast a quench leaves more disorder than a real glass has, and the composition may really crystallise or unmix. VASP then calculated the cells in r²SCAN+rVV10 at one k-point, without spin. A cell counts as relaxed if no force is over 0.15 eV/Å. A learned potential proposes how the ions follow a strain or a field, and directions in which it slides are pinned. That can leave one cell's modulus a fifth too high. The moduli are Voigt's averages, an upper bound. Neighbours are counted within 1.32 times the cation's usual distance to its three nearest anions, and their means are over the cations. The mean bond length averages each kind of bond's median. The formation energy is from the elements' crystals and molecules, whose runs had their own cutoff and k-meshes, with no correction. The electrons' responses are plain r²SCAN's. The spectrum is of independent electrons on a finer mesh, with the empty bands raised by HSE06's shift. Tauc's line is fitted where α is 30,000 to 200,000 per cm, and no gap is given where it ends well below the cells' lowest transitions. The index is at 633 nm, from ε∞ in a finite field, with that spectrum's dispersion.", "check_against_measurements": {"summary": "Against measurements on dense films and bulk glasses of oxides and oxynitrides, this method's mean error, and its root-mean-square error in a change, were: density 1% low and 5% (45 cases); Young's modulus 18% low and 21% (29 cases); index 1% high and 3% (34 cases); dielectric constant κ 3% low and 37% (76 cases); Tauc gap 13% low and 23% (31 cases, and 1 with no value). Over amorphous materials of all sorts, they were 1% high and 2% for 50 bond lengths, and 1% high and 13% for 53 coordination numbers. No formation energy or thermal conductivity was compared.", "properties": {"density": {"bar": "met", "least_change_taken_as_resolved": "12%"}, "Young's modulus": {"bar": "missed, with an error in a change of 21% (23% among films), against a bar of 11% and 64% for predicting no change", "least_change_taken_as_resolved": "26%"}, "refractive index": {"bar": "missed, with an error in a change of 4.1% among films, against a bar of 3.5% and 19% for predicting no change", "least_change_taken_as_resolved": "7%"}, "dielectric constant κ": {"bar": "missed, with an error in a change of 37% (45% among films), against a bar of 15% and 90% for predicting no change", "least_change_taken_as_resolved": "45%"}, "Tauc gap": {"bar": "missed, with an error in a change of 23%, against a bar of 9% and 39% for predicting no change", "least_change_taken_as_resolved": "26%"}, "mean bond length": {"bar": "missed, with an error in a change of 2.7% among films, against a bar of 2% and 22% for predicting no change", "least_change_taken_as_resolved": "4%"}, "mean coordination number": {"bar": "missed, with an error in a change of 13% (15% among films), against a bar of 10% and 69% for predicting no change", "least_change_taken_as_resolved": "17%"}}}, "atoms_in_the_cell": {"Al": 28, "O": 64, "Si": 11}, "density_g_per_cm3": 2.831, "youngs_modulus_gpa": 119.915, "mean_coordination": 4.308, "mean_bond_length_angstrom": 1.753, "formation_energy_ev_per_atom": -3.116, "static_dielectric_constant": 6.783, "refractive_index": 1.605, "tauc_gap_ev": 5.969, "bulk_modulus_gpa": 84.679, "shear_modulus_gpa": 47.435, "electronic_dielectric_constant": 2.542, "hse06_gap_between_levels_at_gamma_ev": 5.339, "failures": [], "structure_from_the_learned_potential": {"cubic_cell_side_angstrom": 10.716, "positions_angstrom": {"Al": [[1.091, 4.368, 0.229], [6.074, 5.656, 0.933], [7.584, 6.137, 3.735], [4.352, 10.21, 6.465], [3.86, 3.558, 1.143], [2.14, 7.079, 0.412], [4.896, 3.626, 9.435], [7.997, 10.318, 9.279], [1.134, 9.903, 2.883], [8.698, 3.788, 0.199], [7.59, 8.034, 0.145], [9.329, 10.224, 6.68], [3.737, 5.284, 5.434], [9.866, 4.954, 8.691], [2.655, 5.509, 8.415], [10.062, 7.386, 2.2], [1.924, 5.594, 2.824], [7.019, 3.129, 2.438], [6.386, 1.074, 7.912], [6.303, 8.425, 2.596], [10.504, 1.317, 5.134], [1.76, 0.081, 7.518], [2.375, 1.304, 4.719], [2.719, 8.226, 8.401], [5.579, 6.612, 8.803], [2.491, 2.211, 9.481], [5.613, 10.688, 0.331], [8.43, 7.36, 8.0]], "O": [[1.23, 2.766, 10.481], [4.645, 3.923, 4.93], [1.077, 9.069, 7.697], [4.778, 8.561, 3.304], [8.071, 0.284, 7.658], [9.247, 10.5, 4.941], [0.776, 5.078, 3.991], [4.6, 6.471, 6.333], [2.205, 8.554, 10.164], [9.225, 2.435, 4.88], [2.096, 2.013, 7.715], [3.276, 3.908, 8.845], [6.587, 7.51, 7.634], [9.367, 4.957, 5.625], [2.305, 4.311, 1.676], [6.455, 2.129, 3.84], [8.502, 3.525, 9.173], [10.188, 6.763, 8.393], [6.528, 9.201, 1.003], [7.693, 8.785, 3.551], [1.82, 5.727, 10.065], [2.535, 4.602, 6.562], [1.238, 2.555, 5.441], [0.253, 7.066, 5.696], [4.765, 4.762, 0.196], [3.195, 6.267, 3.948], [1.425, 10.264, 1.24], [6.413, 6.82, 10.362], [7.662, 4.337, 3.819], [6.256, 2.669, 8.665], [7.443, 3.534, 6.558], [8.224, 8.594, 9.343], [5.377, 8.964, 5.821], [7.286, 4.401, 1.072], [5.282, 0.912, 6.672], [3.876, 6.852, 8.908], [0.061, 0.523, 6.756], [0.899, 6.681, 1.725], [2.738, 0.105, 5.915], [8.745, 0.246, 2.482], [8.837, 0.364, 10.562], [9.367, 6.491, 3.59], [1.828, 6.877, 7.621], [8.224, 5.53, 8.063], [0.375, 4.058, 7.765], [3.399, 7.049, 1.623], [6.487, 6.617, 2.388], [3.963, 10.275, 0.504], [10.278, 8.992, 3.003], [5.099, 3.505, 2.396], [3.577, 9.616, 7.914], [4.044, 2.336, 10.55], [0.939, 0.615, 3.896], [8.861, 7.421, 1.047], [5.876, 4.905, 8.517], [9.384, 8.504, 6.969], [3.694, 1.761, 3.747], [10.102, 4.787, 10.588], [6.272, 0.018, 9.405], [2.199, 8.676, 3.461], [2.082, 0.379, 9.461], [6.615, 1.221, 1.164], [8.704, 2.544, 1.478], [6.917, 6.786, 5.159]], "Si": [[8.909, 9.792, 3.537], [2.441, 10.134, 0.018], [7.276, 4.051, 8.117], [0.33, 7.642, 7.257], [10.382, 5.883, 4.797], [1.529, 3.322, 6.888], [5.843, 7.483, 6.116], [3.444, 7.753, 3.112], [4.963, 2.735, 3.914], [8.245, 0.999, 1.176], [8.37, 3.71, 5.232]]}}, "structure_relaxed_by_dft": {"cubic_cell_side_angstrom": 10.7, "positions_angstrom": {"Al": [[1.071, 4.312, 0.238], [6.039, 5.664, 0.916], [7.572, 6.127, 3.71], [4.378, 10.158, 6.541], [3.85, 3.514, 1.158], [2.179, 7.018, 0.391], [4.88, 3.64, 9.426], [7.963, 10.334, 9.249], [1.15, 9.879, 2.847], [8.664, 3.8, 0.204], [7.568, 8.024, 0.138], [9.23, 10.243, 6.626], [3.749, 5.301, 5.419], [9.839, 4.985, 8.697], [2.608, 5.465, 8.403], [10.068, 7.359, 2.168], [1.888, 5.524, 2.841], [6.981, 3.09, 2.422], [6.334, 1.112, 7.919], [6.291, 8.425, 2.593], [10.481, 1.323, 5.087], [1.59, 0.161, 7.532], [2.395, 1.226, 4.817], [2.761, 8.176, 8.387], [5.545, 6.637, 8.758], [2.496, 2.2, 9.457], [5.608, 0.001, 0.358], [8.405, 7.381, 7.984]], "O": [[1.213, 2.71, 10.461], [4.656, 3.929, 4.936], [1.141, 9.08, 7.689], [4.778, 8.517, 3.324], [7.989, 0.305, 7.618], [9.232, 10.501, 4.891], [0.757, 5.047, 4.027], [4.576, 6.551, 6.27], [2.211, 8.508, 10.145], [9.216, 2.452, 4.849], [1.988, 2.028, 7.722], [3.256, 3.862, 8.813], [6.573, 7.522, 7.6], [9.315, 4.966, 5.621], [2.288, 4.261, 1.68], [6.483, 2.114, 3.879], [8.494, 3.557, 9.157], [10.158, 6.794, 8.392], [6.528, 9.208, 1.003], [7.694, 8.782, 3.518], [1.791, 5.664, 10.054], [2.54, 4.601, 6.537], [1.239, 2.528, 5.436], [0.224, 7.08, 5.691], [4.74, 4.73, 0.218], [3.189, 6.223, 3.898], [1.414, 10.265, 1.198], [6.382, 6.824, 10.327], [7.631, 4.334, 3.792], [6.253, 2.698, 8.683], [7.415, 3.532, 6.546], [8.18, 8.614, 9.324], [5.483, 9.047, 5.752], [7.233, 4.383, 1.058], [5.188, 0.963, 6.714], [3.836, 6.743, 8.926], [10.675, 0.553, 6.743], [0.934, 6.649, 1.732], [2.711, 0.049, 6.07], [8.806, 0.242, 2.424], [8.831, 0.435, 10.49], [9.356, 6.479, 3.56], [1.805, 6.86, 7.619], [8.199, 5.558, 8.056], [0.378, 4.13, 7.746], [3.467, 7.044, 1.565], [6.488, 6.62, 2.361], [3.963, 10.258, 0.522], [10.286, 8.962, 2.975], [5.066, 3.413, 2.423], [3.909, 9.34, 7.981], [4.034, 2.314, 10.535], [0.982, 0.566, 3.927], [8.866, 7.415, 1.01], [5.846, 4.924, 8.486], [9.38, 8.542, 6.975], [3.736, 1.669, 3.877], [10.083, 4.782, 10.593], [6.257, 0.078, 9.419], [2.204, 8.64, 3.407], [2.149, 0.334, 9.381], [6.632, 1.247, 1.197], [8.715, 2.569, 1.49], [6.926, 6.792, 5.137]], "Si": [[8.919, 9.772, 3.488], [2.456, 10.085, 10.696], [7.253, 4.076, 8.102], [0.337, 7.662, 7.254], [10.341, 5.885, 4.799], [1.502, 3.348, 6.864], [5.853, 7.536, 6.07], [3.452, 7.712, 3.07], [4.977, 2.69, 3.974], [8.272, 1.028, 1.155], [8.33, 3.709, 5.207]]}}, "run_times": ["melt and quench on the learned potential PET-MAD-S 1.6, 2 runs (98 atoms): 3,080 to 6,019 s each on 4 vCPUs (AMD EPYC, Intel Xeon).", "r²SCAN+rVV10 relaxation in VASP, 6 runs (98 to 103 atoms): 172 to 508 s each on 16 vCPUs (AMD EPYC, Intel Xeon).", "r²SCAN response to a field in VASP, 4 runs (98 to 103 atoms): 371 to 885 s each on 16 vCPUs (AMD EPYC, Intel Xeon).", "r²SCAN+rVV10 force constants in VASP, 4 runs (98 to 103 atoms): 312 to 561 s each on 16 vCPUs (AMD EPYC, Intel Xeon).", "r²SCAN+rVV10 elastic constants in VASP, 5 runs (98 to 103 atoms): 598 to 781 s each on 16 vCPUs (AMD EPYC, Intel Xeon).", "HSE06 levels in VASP, 4 runs (98 to 103 atoms): 103 to 508 s each on 16 vCPUs (AMD EPYC, Intel Xeon).", "r²SCAN optical spectrum in VASP, 4 runs (98 to 103 atoms): 369 to 544 s each on 16 vCPUs (AMD EPYC, Intel Xeon).", "melt and quench on the learned potential PET-MAD-S 1.6 (with VASP's single points, to correct its pressure), 4 runs (98 to 103 atoms): 3,840 to 7,487 s each on 4 vCPUs (AMD EPYC, Intel Xeon).", "r²SCAN+rVV10 elastic constants in VASP, with no result: 821 s on 16 vCPUs (AMD EPYC)."]}